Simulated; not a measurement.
{"material": "amorphous SiO₂/largely crystalline HfO₂ with an oxide layer of 50% Mo and 50% Tm", "family": "dipole layers between amorphous silica and largely crystalline hafnia", "design": {"dopant": "Mo", "codopant": "Tm", "share": 50}, "added_cations_1e14_per_cm2": {"Mo": 3.63, "Tm": 3.63}, "method": "Learned potentials made this structure. NEP89 quenched the two films, and PET-MAD relaxed them, and then, with every mass set to 25 u, melted the middle of the stack at 5000 K, held it at 3200 K for 4.5 ps, cooled it to 1400 K in 9 ps and then to 100 K, and relaxed it. r²SCAN in our DFT code at 500 eV (PAW, Γ point, dipole correction) then relaxed it for up to 12 steps, towards 0.12 eV/Å. Atoms tagged 0 stayed where the potentials put them, and those tagged 2 moved as one body. The undoped stacks' and crystalline oxides' values were calculated beforehand in our DFT code, with the same PAW files. A threshold shift is the vacuum step of a blank, which is the same stack with a layer of HfO₂, less this stack's. The learned potential is poor for open 4f shells, so it melted Lu in place of Tm, and only the DFT relaxation tells the two apart. There Tm is trivalent, with its 4f electrons held in the core, so their levels are left out of the gap.", "check_against_measurements": "This method missed its check: for six elements, differences between mean shifts were 0.32 V off, where 0.25 was allowed and predicting no change gives 0.44. That supports a large change's direction, and not its size. The other quantities are unchecked. No measured shift was compared for Mo. No measured shift was compared for Tm.", "limits": "There is no silicon channel, gate metal or fixed charge, and the layer was put at the interface by hand. The potentials have no explicit long-range electrostatics. PET-MAD's energies favour large dipoles more than r²SCAN's do, so it probably exaggerates differences between layers. The slab's free faces can set its gap. The melt's height is fixed by an assumed volume for each oxide, which the added thickness mostly repeats.", "note": "This is one small glass. Its step scatters from glass to glass by 0.6 to 1.2 V, depending on the layer, so only the mean of many is a prediction. A state's shares are as our DFT code divides it among the atoms, and another division would give other shares.", "caution": "Some of these results are doubtful; see the notes after them.", "zero_of_the_shifts": "The blank only adds HfO₂ to HfO₂, which should shift nothing, yet its vacuum step lies 0.26 ± 0.05 V from that of the stack with no layer, for an unknown cause. So the zero of these shifts is unsure by about that much, and those from the blank were mostly more negative than the measured ones. This layer's mean shift is negative from the blank and positive from the stack with no layer, so the calculation doesn't show which way it moves a threshold.", "threshold_shift_of_all_cells_V": {"mean": -0.023, "standard_error": 0.073, "cells": 126, "mean_from_the_stack_with_no_layer": 0.239}, "r2SCAN": {"vacuum_step_hafnia_less_silica_eV": -1.212, "slab_gap_eV": 2.328, "highest_filled_state_shares": {"O": 0.96, "Si": 0.0, "Hf": 0.04, "Tm": 0.0, "Mo": 0.0}, "lowest_empty_state_shares": {"O": 0.41, "Si": 0.02, "Hf": 0.01, "Tm": 0.0, "Mo": 0.56}, "threshold_shift_V": 0.445, "largest_force_left_eV_per_angstrom": 0.075, "dopants": {"Mo": {"effective_coordination_number": 3.8, "oxygen_bond_angstrom": 1.773, "share_of_its_oxygens_on_Si": 0.25, "share_of_its_oxygens_on_Hf": 0.38}, "Tm": {"effective_coordination_number": 5.37, "oxygen_bond_angstrom": 2.21, "share_of_its_oxygens_on_Si": 0.15, "share_of_its_oxygens_on_Hf": 0.65}}, "Si_O_Si_bridges": 44, "oxygens_on_one_Si": 8, "O_O_bonds": 0}, "structure_from_the_learned_potentials": {"cell_angstrom": [10.5, 10.5, 30.0], "elements": "O Si Si O O Si Si O O Si O O O O O O Si Si O O O O O Si O O O O O Si O O Si Si Si O O O O O Si O Si O O Si O Si O O O O O O Si Si Si O Si O Si O O O O O Si Si Si O O O O O Hf O O O O O Hf O Hf O Hf O O O O Hf O O O O O Hf O Hf Hf O Hf O O Hf Hf O O O O Hf O O Hf O O Hf Hf O Hf Hf O Hf Hf O O O Hf O O O O Hf O Hf O O Hf Hf O O O O O O Tm O Mo O O O Tm Mo Tm O Tm O O Mo Mo O O O O O O O O O O O", "tags": "10001001011011011111001100001111101001110010110010011001110010110010011122221221212122121122222112222121121211221221121211111121211221122211111111111111111111111111111111", "positions_angstrom": [[2.047, 2.738, 10.73], [0.858, 0.258, 6.558], [0.683, 7.931, 6.21], [0.767, 7.976, 7.84], [6.607, 1.615, 9.892], [5.648, 7.048, 6.465], [1.409, 3.101, 6.623], [5.154, 5.595, 12.274], [6.904, 7.275, 5.412], [4.601, 4.117, 12.669], [9.837, 9.457, 9.463], [8.52, 2.298, 8.086], [5.026, 2.948, 11.625], [5.186, 0.295, 11.466], [2.857, 6.079, 7.93], [3.709, 1.621, 14.306], [1.787, 4.121, 11.529], [5.158, 1.676, 10.615], [9.151, 7.572, 11.104], [1.748, 9.16, 10.36], [10.346, 3.455, 6.365], [1.143, 9.414, 5.676], [2.962, 4.244, 12.675], [9.165, 9.194, 10.922], [4.306, 6.373, 5.809], [8.108, 4.556, 6.864], [7.948, 8.412, 7.497], [8.141, 2.042, 5.612], [7.715, 9.744, 11.368], [7.749, 2.656, 9.462], [8.836, 2.802, 10.654], [1.916, 5.382, 10.472], [5.33, 6.779, 11.194], [8.178, 8.204, 5.876], [6.128, 9.548, 11.053], [1.36, 10.481, 8.081], [1.685, 6.778, 5.682], [3.968, 1.615, 9.474], [6.738, 6.636, 10.45], [1.252, 7.896, 12.588], [8.206, 0.493, 6.166], [6.148, 6.028, 7.613], [9.193, 3.706, 11.97], [6.993, 0.261, 7.261], [1.734, 7.137, 15.21], [1.29, 9.445, 11.928], [1.627, 2.932, 8.21], [8.802, 3.104, 6.689], [10.22, 9.851, 11.969], [5.395, 8.51, 7.194], [6.852, 3.969, 9.115], [0.304, 4.022, 12.088], [4.154, 6.678, 10.096], [9.749, 0.4, 6.68], [2.838, 5.842, 6.336], [2.838, 2.778, 9.321], [8.306, 6.302, 10.568], [8.508, 5.147, 11.65], [6.639, 9.308, 7.929], [1.596, 1.596, 5.99], [9.939, 9.231, 16.196], [2.412, 4.269, 6.05], [5.412, 8.283, 11.799], [6.156, 9.355, 9.444], [9.667, 7.594, 5.687], [8.064, 9.692, 5.171], [3.165, 5.603, 9.427], [0.899, 9.18, 8.931], [7.376, 5.182, 8.181], [8.599, 5.902, 9.019], [5.301, 3.847, 14.131], [3.776, 4.113, 9.238], [4.565, 6.541, 23.018], [4.235, 8.29, 24.828], [3.086, 10.041, 24.402], [7.044, 4.791, 24.782], [8.208, 1.099, 19.968], [9.488, 8.294, 24.826], [7.086, 10.044, 22.823], [0.653, 4.88, 16.451], [0.423, 1.291, 23.296], [5.836, 2.964, 19.164], [5.679, 4.79, 23.304], [7.818, 4.964, 15.402], [3.089, 3.04, 24.4], [1.792, 4.796, 24.778], [6.252, 10.159, 14.888], [7.092, 6.535, 22.821], [5.181, 0.975, 17.218], [4.668, 8.36, 19.176], [4.562, 3.041, 23.009], [4.561, 10.044, 23.018], [9.814, 6.544, 23.013], [1.79, 1.291, 24.768], [9.487, 4.796, 24.829], [1.956, 10.139, 20.674], [3.337, 10.22, 18.901], [8.342, 6.541, 24.406], [5.678, 1.293, 23.307], [9.485, 1.287, 24.824], [8.341, 3.042, 24.411], [0.775, 1.293, 21.188], [1.837, 3.045, 22.816], [1.995, 2.961, 20.689], [4.611, 4.614, 19.055], [7.093, 3.042, 22.824], [5.841, 10.032, 19.331], [9.813, 3.045, 23.02], [0.677, 8.277, 21.14], [7.204, 10.076, 20.768], [9.807, 10.041, 23.008], [7.046, 8.291, 24.774], [9.754, 4.793, 19.643], [1.837, 10.038, 22.815], [1.842, 6.541, 22.816], [7.27, 3.059, 20.622], [7.15, 6.524, 20.624], [4.232, 1.296, 24.828], [1.703, 6.39, 17.244], [3.089, 6.54, 24.404], [7.311, 2.438, 16.122], [4.668, 1.282, 19.43], [2.021, 6.537, 20.801], [3.174, 8.184, 20.566], [5.861, 8.202, 21.13], [1.118, 2.305, 14.45], [0.428, 4.795, 23.301], [0.682, 4.825, 21.229], [1.794, 8.293, 24.773], [3.287, 2.805, 18.961], [0.816, 6.381, 19.116], [8.341, 10.04, 24.404], [7.043, 1.295, 24.783], [2.015, 9.728, 17.374], [3.198, 4.91, 20.529], [4.234, 4.787, 24.823], [0.427, 8.295, 23.298], [5.675, 8.292, 23.304], [5.494, 8.638, 17.182], [3.265, 1.243, 20.927], [5.534, 6.5, 19.155], [5.935, 1.362, 21.195], [9.528, 8.268, 14.877], [0.794, 9.994, 18.998], [9.949, 8.221, 19.307], [3.065, 5.078, 17.724], [5.135, 10.039, 16.153], [0.696, 3.31, 19.203], [8.323, 8.462, 20.595], [5.927, 4.75, 21.015], [9.796, 3.681, 15.137], [0.414, 7.318, 14.102], [1.655, 3.136, 17.368], [3.387, 9.735, 15.598], [8.579, 1.572, 17.796], [8.432, 4.776, 21.128], [2.957, 7.943, 17.809], [6.466, 3.897, 15.616], [2.205, 0.953, 14.666], [8.858, 9.978, 17.075], [2.287, 1.21, 16.612], [8.628, 6.42, 19.149], [0.719, 10.054, 15.624], [5.541, 4.471, 16.969], [10.277, 5.76, 13.922], [10.139, 2.392, 16.755], [2.042, 10.4, 12.977], [0.278, 8.174, 17.185], [8.757, 3.124, 13.373], [8.444, 3.454, 18.949]]}, "structure_after_r2SCAN": {"cell_angstrom": [10.5, 10.5, 30.0], "elements": "O Si Si O O Si Si O O Si O O O O O O Si Si O O O O O Si O O O O O Si O O Si Si Si O O O O O Si O Si O O Si O Si O O O O O O Si Si Si O Si O Si O O O O O Si Si Si O O O O O Hf O O O O O Hf O Hf O Hf O O O O Hf O O O O O Hf O Hf Hf O Hf O O Hf Hf O O O O Hf O O Hf O O Hf Hf O Hf Hf O Hf Hf O O O Hf O O O O Hf O Hf O O Hf Hf O O O O O O Tm O Mo O O O Tm Mo Tm O Tm O O Mo Mo O O O O O O O O O O O", "tags": "10001001011011011111001100001111101001110010110010011001110010110010011122221221212122121122222112222121121211221221121211111121211221122211111111111111111111111111111111", "positions_angstrom": [[2.131, 2.626, 10.696], [0.858, 0.258, 6.558], [0.683, 7.931, 6.21], [0.767, 7.976, 7.84], [6.613, 1.576, 9.852], [5.648, 7.048, 6.465], [1.409, 3.101, 6.623], [5.107, 5.539, 12.283], [6.904, 7.275, 5.412], [4.593, 4.036, 12.631], [9.85, 9.452, 9.495], [8.52, 2.298, 8.086], [5.012, 2.905, 11.544], [5.192, 0.247, 11.421], [2.857, 6.079, 7.93], [3.773, 1.445, 14.21], [1.812, 3.987, 11.502], [5.162, 1.618, 10.559], [9.148, 7.518, 11.1], [1.784, 9.075, 10.312], [10.346, 3.455, 6.365], [1.143, 9.414, 5.676], [2.954, 4.13, 12.675], [9.186, 9.14, 10.95], [4.306, 6.373, 5.809], [8.108, 4.556, 6.864], [7.948, 8.412, 7.497], [8.141, 2.042, 5.612], [7.74, 9.7, 11.402], [7.731, 2.64, 9.44], [8.852, 2.728, 10.587], [1.932, 5.265, 10.46], [5.324, 6.716, 11.203], [8.178, 8.204, 5.876], [6.155, 9.498, 11.066], [1.36, 10.481, 8.081], [1.685, 6.778, 5.682], [4.011, 1.559, 9.378], [6.74, 6.528, 10.489], [1.31, 7.669, 12.441], [8.206, 0.493, 6.166], [6.148, 6.028, 7.613], [9.209, 3.6, 11.904], [6.993, 0.261, 7.261], [1.796, 6.84, 15.026], [1.339, 9.247, 11.887], [1.627, 2.932, 8.21], [8.802, 3.104, 6.689], [10.285, 9.701, 12.005], [5.395, 8.51, 7.194], [6.852, 3.969, 9.115], [0.328, 3.807, 12.03], [4.158, 6.616, 10.094], [9.749, 0.4, 6.68], [2.838, 5.842, 6.336], [2.875, 2.722, 9.27], [8.319, 6.244, 10.564], [8.591, 5.071, 11.604], [6.639, 9.308, 7.929], [1.596, 1.596, 5.99], [9.957, 8.956, 15.986], [2.412, 4.269, 6.05], [5.43, 8.227, 11.788], [6.213, 9.301, 9.456], [9.667, 7.594, 5.687], [8.064, 9.692, 5.171], [3.169, 5.548, 9.412], [0.899, 9.18, 8.931], [7.376, 5.182, 8.181], [8.6, 5.903, 9.001], [5.326, 3.717, 14.056], [3.796, 4.07, 9.179], [4.479, 6.254, 22.806], [4.149, 8.003, 24.617], [3.001, 9.754, 24.192], [6.958, 4.504, 24.571], [8.152, 0.8, 19.783], [9.402, 8.006, 24.615], [7.001, 9.757, 22.612], [0.622, 4.608, 16.285], [0.337, 1.004, 23.085], [5.805, 2.67, 18.97], [5.594, 4.503, 23.093], [7.872, 4.814, 15.312], [3.004, 2.753, 24.189], [1.706, 4.509, 24.568], [6.29, 9.868, 14.68], [7.007, 6.248, 22.61], [5.24, 0.7, 17.034], [4.627, 8.072, 18.969], [4.477, 2.754, 22.798], [4.475, 9.756, 22.807], [9.728, 6.257, 22.802], [1.704, 1.004, 24.558], [9.402, 4.509, 24.618], [1.896, 9.852, 20.465], [3.307, 9.927, 18.702], [8.257, 6.254, 24.195], [5.592, 1.006, 23.096], [9.4, 1.0, 24.613], [8.255, 2.755, 24.2], [0.708, 1.007, 20.967], [1.751, 2.758, 22.605], [1.942, 2.672, 20.491], [4.585, 4.326, 18.897], [7.007, 2.754, 22.613], [5.788, 9.738, 19.139], [9.727, 2.758, 22.809], [0.593, 7.988, 20.921], [7.141, 9.781, 20.574], [9.721, 9.754, 22.796], [6.96, 8.003, 24.563], [9.701, 4.509, 19.438], [1.751, 9.751, 22.604], [1.756, 6.253, 22.605], [7.225, 2.764, 20.424], [7.097, 6.247, 20.416], [4.146, 1.008, 24.617], [1.702, 6.1, 17.048], [3.004, 6.253, 24.193], [7.398, 2.242, 15.91], [4.629, 0.992, 19.232], [1.944, 6.256, 20.598], [3.103, 7.886, 20.335], [5.792, 7.92, 20.928], [1.153, 2.07, 14.344], [0.342, 4.508, 23.09], [0.603, 4.55, 21.024], [1.708, 8.006, 24.562], [3.264, 2.526, 18.779], [0.768, 6.107, 18.896], [8.255, 9.753, 24.194], [6.958, 1.008, 24.572], [2.019, 9.429, 17.178], [3.128, 4.64, 20.324], [4.148, 4.5, 24.612], [0.341, 8.007, 23.087], [5.59, 8.005, 23.093], [5.507, 8.364, 16.982], [3.204, 0.948, 20.722], [5.498, 6.218, 18.962], [5.873, 1.072, 20.99], [9.555, 8.012, 14.663], [0.769, 9.697, 18.781], [9.884, 7.944, 19.063], [3.058, 4.787, 17.52], [5.179, 9.77, 15.957], [0.682, 3.061, 19.0], [8.252, 8.17, 20.371], [5.854, 4.457, 20.805], [9.785, 3.395, 15.026], [0.456, 7.05, 13.94], [1.672, 2.868, 17.178], [3.418, 9.489, 15.427], [8.56, 1.269, 17.614], [8.364, 4.49, 20.92], [2.958, 7.651, 17.598], [6.538, 3.727, 15.492], [2.281, 0.737, 14.545], [8.869, 9.646, 16.911], [2.322, 0.929, 16.472], [8.572, 6.127, 18.946], [0.729, 9.801, 15.439], [5.624, 4.245, 16.868], [10.312, 5.497, 13.783], [10.152, 2.079, 16.616], [2.159, 10.166, 12.906], [0.293, 7.884, 16.96], [8.691, 2.983, 13.26], [8.419, 3.145, 18.761]]}, "notes_on_the_results": {"known_limit": "Where our DFT code holds a lanthanide's 4f shell in the core, it uses pslibrary's PAW files with an added f projector. That projector was set by agreement with VASP, so a repeat in VASP isn't wholly independent. "}, "run_times": ["melt and quench of 2 cells with the learned potential PET-MAD, 64 runs (170 atoms): 2,460 to 6,256 s each on 4 vCPUs (AMD EPYC, Intel Xeon).", "r²SCAN relaxation in our DFT code, 127 runs (170 atoms): 142 to 1,276 s each on 16 vCPUs (AMD EPYC, Intel Xeon).", "HSE06 single point in our DFT code, 4 runs (170 atoms): 620 to 1,234 s each on 16 vCPUs (AMD EPYC, Intel Xeon)."]}